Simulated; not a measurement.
{"material": "amorphous Ge₃₆Sb₂₈Se₃₆", "family": "infrared chalcogenide glasses", "design": {"base": "Se", "second": "Ge", "second_percent": 36, "third": "Sb", "third_percent": 28, "fourth": null, "fourth_percent": 0}, "nominal_atomic_percent": {"Ge": 36.0, "Sb": 28.0, "Se": 36.0}, "method": "A learned potential (a NEP) cooled 6 melts of about 100 atoms (starting temperature 1200 K) at 0.7 K/ps, under 0.3 GPa, and another, PET-MAD, annealed them. r²SCAN+rVV10 then relaxed each glass's atoms and volume at 0 K. The melts were cooled under a load, which was chosen to bring six trial glasses near their measured densities. So fast a quench leaves more disorder than a real glass has, and the composition may really crystallise or unmix. The cells were relaxed in r²SCAN+rVV10 at one k-point, without spin, first by VASP and then more tightly by our DFT code, which moved a cell's atoms by up to 1.54 Å. The density, the neighbours, the spectrum and HSE06's levels are our DFT code's, of the cells as it left them. The moduli, the formation energy and any dielectric constant are VASP's, of the cells as VASP had left them. A cell counts as relaxed if no force is over 0.15 eV/Å. A learned potential proposes how the ions follow a strain or a field, and directions in which it slides are pinned. That can leave one cell's modulus a fifth too high. The moduli are Voigt's averages, an upper bound. Neighbours are counted within 0.4 Å of the sum of their covalent radii but not across four-membered rings, and their means are over the atoms. The mean bond length averages each kind of bond's median. The formation energy is from the elements' crystals and molecules, whose runs had their own cutoff and k-meshes, with no correction. The electrons' responses are plain r²SCAN's. The spectrum is our DFT code's, of independent electrons on a 2×2×2 mesh, with the empty bands raised by HSE06's shift. Tauc's line is fitted where α is 100,000 to 400,000 per cm. The index is at 1550 nm, from that spectrum alone. The index leaves out the defects' absorption, below the Tauc gap or under 0.25 eV in r²SCAN. A nearly gapless cell's index can be a fifth from the others'. In plain r²SCAN the mean gap of the cells is 0.49 eV at Γ, but 0.22 eV on the spectrum's mesh, so a gap at Γ can overstate a cell's band gap.", "check_against_measurements": {"summary": "Against measurements on chalcogenide films and glasses, this method's mean error, and its root-mean-square error in a change, were: density 3% low and 4% (32 cases, and 1 with no value); Young's modulus 14% low and 20% (32 cases); index 7% high and 11% (18 cases); dielectric constant κ 4% high and 24% (8 cases, and 2 with no value); Tauc gap 22% low and 29% (27 cases). Over amorphous materials of all sorts, they were 1% high and 2% for 50 bond lengths, and 1% high and 13% for 53 coordination numbers. Between like materials the Tauc gap did no better than predicting no change. There were too few cases to judge dielectric constant κ. No formation energy or thermal conductivity was compared. The check didn't have our DFT code's relaxation, spectra and levels, so the errors with those are untested.", "properties": {"density": {"bar": "met", "least_change_taken_as_resolved": "10%"}, "Young's modulus": {"bar": "missed, with an error in a change of 20%, against a bar of 13% and 44% for predicting no change", "least_change_taken_as_resolved": "22%"}, "refractive index": {"bar": "missed, with an error in a change of 11%, against a bar of 3.5% and 22% for predicting no change", "least_change_taken_as_resolved": "13%"}, "mean bond length": {"bar": "missed, with an error in a change of 2.7% among films, against a bar of 2% and 22% for predicting no change", "least_change_taken_as_resolved": "4%"}, "mean coordination number": {"bar": "missed, with an error in a change of 13% (15% among films), against a bar of 10% and 69% for predicting no change", "least_change_taken_as_resolved": "17%"}}, "failed": {"Tauc gap, between like materials": "an error in a change of 29%, against a bar of 9% and 24% for predicting no change"}}, "density_g_per_cm3": {"mean": 5.264, "standard_error": 0.021, "cells": 6}, "youngs_modulus_gpa": null, "refractive_index": {"mean": 4.339, "standard_error": 0.101, "cells": 6}, "tauc_gap_ev": {"mean": 0.537, "standard_error": 0.052, "cells": 6}, "mean_coordination": {"mean": 3.053, "standard_error": 0.013, "cells": 6}, "mean_bond_length_angstrom": {"mean": 2.583, "standard_error": 0.005, "cells": 6}, "formation_energy_ev_per_atom": {"mean": -0.039, "standard_error": 0.006, "cells": 6}, "reuss_lower_bound_on_youngs_modulus_gpa": null, "neighbours": {"Ge": {"Ge": {"number": 1.12, "median_distance_angstrom": 2.495}, "Sb": {"number": 0.935, "median_distance_angstrom": 2.701}, "Se": {"number": 1.713, "median_distance_angstrom": 2.435}}, "Sb": {"Ge": {"number": 1.202, "median_distance_angstrom": 2.701}, "Sb": {"number": 1.226, "median_distance_angstrom": 2.907}, "Se": {"number": 0.714, "median_distance_angstrom": 2.649}}, "Se": {"Ge": {"number": 1.713, "median_distance_angstrom": 2.435}, "Sb": {"number": 0.556, "median_distance_angstrom": 2.649}}}, "spectrum": {"note": "Near and below the gap it includes the defect states that so fast a quench leaves. There one cell's transition can dominate, and so coarse a mesh can exaggerate it. Points that those lowest transitions dominate are left out.", "photon_energy_ev": [1.0, 1.5, 2.0, 2.5, 3.0, 3.5], "epsilon_2": [6.79, 9.319, 12.201, 14.486, 15.177, 14.907]}, "each_cells_hse06_gap_between_levels_at_gamma_ev": [0.678, 0.547, 0.648, 0.889, 0.677, 0.62], "hse06_shift_of_the_spectrum_ev": 0.27, "each_cells_refractive_index": [4.444, 4.51, 4.227, 4.578, 3.877, 4.369], "notes_on_the_results": {"why_null": "Values of youngs_modulus_gpa and reuss_lower_bound_on_youngs_modulus_gpa that aren't known to be sound are left out.", "remarks": ["Cell 1 gave no response to a field. As VASP had left it, its Born charges missed their sum rule by over 0.1 e an atom, as a stalled run's can, and it is left out.", "Cell 2 gave no response to a field. As VASP had left it, its gap in r²SCAN is under 0.25 eV, which is too narrow for a finite field.", "Cell 3 gave no elastic constants. They came out unstable, which this method's noise can cause.", "Cell 3 gave no response to a field. As VASP had left it, its ε∞ was very uneven or far too large, as a level in the gap can make it, and is left out.", "HSE06's highest filled and lowest empty levels at Γ may be a defect's.", "HSE06's shift is how much further apart it puts the six levels on each side of the gap, on average, than r²SCAN does.", "Tauc's line is fitted to the cells' mean r²SCAN spectrum of independent electrons, raised by HSE06's shift, where α is 100,000 to 400,000 cm⁻¹.", "The cells that have a spectrum have a mean density of 5.264 g/cm³.", "These cells' mean spectrum absorbs at the index's wavelength (α is about 50,000 cm⁻¹), so that figure is the real part."]}, "run_times": ["melt and quench on a learned NEP in LAMMPS, and an anneal on PET-MAD-S 1.6, 6 runs (100 atoms): 1,211 to 1,257 s each on 4 vCPUs (AMD EPYC).", "r²SCAN+rVV10 relaxation in our DFT code, 6 runs (100 atoms): 66 to 236 s each on 8 vCPUs (AMD EPYC, Intel Xeon).", "r²SCAN optical spectrum and HSE06 levels in our DFT code, 6 runs (100 atoms): 111 to 272 s each on 16 vCPUs (AMD EPYC, Intel Xeon)."]}